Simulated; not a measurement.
{"formula": "K3CuCd2F9", "space_group": "C2/m", "property": "relaxed structure and formation energy", "method": {"name": "r²SCAN+U (U = 3 eV on Cu)", "program": "dft", "known_error": "On oxides, oxysalts and halides of mono- and divalent Cu in our tests, each left out of the fit of its elements' energies, it missed measured formation enthalpies by 0.02 eV per atom on average. Its competing phases and elements may have used any of our builds. Put on one zero, their energies agreed within 0.13 meV per atom in nine of ten, but about one magnetic run in fifty ended in another state."}, "notes": ["A learned potential took the relaxation's first steps, and DFT finished it. No distortion of lower symmetry was looked for, except any that an order of spins or orbitals brings, so the crystal may be unstable against one.", "The hull is built from a list of measured and predicted phases of these elements, in the same method. Most of those were relaxed by a learned potential and then loosely by DFT, which in a few left the potential's cell as it was.", "The energies of the metals with a U, and of O₂, F₂ and Cl₂, each have a shift that is fitted to measured formation enthalpies.", "A label such as K1 counts that element's sites, in the structure's order.", "The formation energy is relative to bcc K, Cu's fitted energy, hcp Cd and F₂'s fitted energy.", "Our list of phases has no other structure of this formula, so none was compared.", "Its gap is called direct or indirect in the zone of the magnetic cell, which is twice as large as the crystal's primitive cell and folds its bands.", "In our tests on five chlorides and bromides, the gap in r²SCAN with a U was up to 1.5 eV too narrow. We have tested no fluoride, whose gap may be several eV too narrow.", "r²SCAN+U can choose the wrong magnetic order, or give one to a crystal that really has none.", "With a U, an order of the d orbitals can distort a crystal far more than it really does."], "caution": "Some of these results are doubtful; see the notes after them.", "values": {"formation_energy_eV_per_atom": -2.597, "energy_above_hull_meV_per_atom": 21, "band_gap_eV": 2.6, "gap_is_direct": true, "least_direct_gap_eV": 2.6, "density_g_per_cm3": 4.16, "volume_Å3_per_atom": 15.33, "magnetic_order": "antiferromagnetic", "kind_of_order_is_decided_in_this_method": true, "net_moment_μB_per_formula_unit": 0.0, "dimensions_of_bonding": 3, "is_polar": false, "nearest_neighbours_Å": {"Cu–F": 1.89, "Cd–F": 2.19, "K–F": 2.67}, "neighbours": {"K1": "12 F (2 at 2.67 and 10 at 2.99 to 3.22 Å, the nearest two 180° apart) [KF₁₂ cuboctahedron]", "K2": "11 F at 2.80 to 3.16 Å [1 more F at 3.53 Å]", "Cu": "6 F (2 at 1.89 and 4 at 2.09 Å) [CuF₆ octahedron, uneven bonds]", "Cd": "6 F (2 at 2.19, 3 at 2.20 and 1 at 2.24 Å) [CdF₆ octahedron, angles 84 to 96°]", "F1 and F2": "2 Cd at 2.20 Å (180° apart) and 4 K at 2.95 to 3.02 Å", "F3": "1 Cu at 1.89 Å, 1 Cd at 2.24 Å (Cu–F–Cd 156°) and 3 K (1 at 2.67 and 2 at 3.04 Å)", "F4": "1 Cu at 2.09 Å, 1 Cd at 2.19 Å (Cu–F–Cd 167°) and 4 K at 2.80 to 3.22 Å"}, "shortest_distances_of_other_pairs_Å": {"K–Cd": 3.61, "K–Cu": 3.66}, "lowest_mixture_of_other_formulas": [{"formula": "KCdF3", "space_group": "Pnma", "share_of_atoms": 0.667, "formation_energy_eV_per_atom": -2.719, "structure_is_from": "the Materials Project"}, {"formula": "KCuF3", "space_group": "I4/mcm", "share_of_atoms": 0.333, "formation_energy_eV_per_atom": -2.417, "structure_is_from": "the Materials Project"}], "energy_above_that_mixture_meV_per_atom": 21}, "structure": {"cell": {"a": 10.344, "b": 6.035, "c": 7.372, "beta": 92.03}, "sites": [["K", "2a", 0, 0, 0], ["K", "4i", 0.3383, 0, 0.3257], ["Cu", "2c", 0, 0, 0.5], ["Cd", "4i", 0.3271, 0, 0.8164], ["F", "2b", 0, 0.5, 0], ["F", "4e", 0.25, 0.25, 0], ["F", "4i", 0.1264, 0, 0.6908], ["F", "8j", 0.1039, 0.2437, 0.3658]], "relaxed_in": "r²SCAN+U (U = 3 eV on Cu)", "before_relaxation": {"source": "a calculated one from the Alexandria database", "space_group": "P-3m1", "cell": {"a": 6.119, "c": 7.528}, "sites": [["K", "1a", 0, 0, 0], ["K", "2d", "1/3", "2/3", 0.3359], ["Cu", "1b", 0, 0, 0.5], ["Cd", "2d", "1/3", "2/3", 0.8209], ["F", "3e", 0.5, 0, 0], ["F", "6i", 0.1587, 0.8413, 0.6545]]}}, "notes_on_the_results": {"notes": ["The lowest orders that were compared lie within 1 meV per magnetic atom of each other, so in this method the crystal would order only below about 10 K, if at all, unless other pairs of spins couple more strongly.", "The crystal's relaxation began in space group P-3m1 with 15 atoms in the primitive cell, and didn't keep that symmetry.", "Through its 6 F, Cu shares corners with 6 Cd. Through its 6 F, Cd shares corners with 3 Cu and 3 Cd (Cd–F–Cd 180°). That count leaves out K.", "Occupations of the d shells' natural orbitals, out of 1 for each spin, with U = 3 eV on Cu: Cu, majority 1.00 × 3, 0.99 × 2 and minority 1.00 × 3, 0.99, 0.19.", "The electrons with a U may settle in several states, and this is the lowest that a search found in this cell. The orbitals with a U have less symmetry than the starting structure, and the atoms were free to follow."]}, "run_times": {"relaxation_and_ground_state": ["The learned potential PET-MAD, first guess at the structure, which DFT may not use (15 atoms): 9 s on 4 vCPUs (AMD EPYC).", "r²SCAN+U single point (15 atoms, 36 k-points, spin-polarised): 20 s on 4 vCPUs (Intel Xeon).", "r²SCAN+U search for the lowest filling of the orbitals, 3 runs (spin-polarised, light settings): from 37 s (30 atoms, 8 k-points) to 95 s (15 atoms, 18 k-points) on 4 vCPUs (Intel Xeon), summing to 2.8 min.", "r²SCAN+U single point, 13 runs (15 atoms): from 9 s (48 k-points, light settings) to 33 s (36 k-points, spin-polarised) on 4 vCPUs (Intel Xeon), summing to 4.5 min.", "r²SCAN+U single point, 9 runs (spin-polarised): from 8 s (30 atoms, 18 k-points, light settings) to 35 s (30 atoms, 90 k-points) on 16 vCPUs (Intel Xeon), summing to 2.8 min.", "r²SCAN+U relaxation (15 atoms, 36 k-points, spin-polarised, 8 steps): 40 s on 4 vCPUs (Intel Xeon).", "r²SCAN+U relaxation (15 atoms, 48 k-points, spin-polarised, 7 steps): 16 s on 16 vCPUs (Intel Xeon).", "r²SCAN+U single point with band energies, 3 runs (30 atoms, 90 k-points, spin-polarised): from 24 s (bands at 10 k-points) to 75 s (bands at 74 k-points) on 16 vCPUs (Intel Xeon), summing to 2.9 min.", "Together these used 2.2 vCPU-hours."]}}